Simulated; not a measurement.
{"formula": "Ba2HfTe4", "space_group": "P2_1/m", "property": "band gap under pressure", "method": {"name": "r²SCAN+rVV10, from cells of slightly less and more volume with the shape and atoms relaxed, at 0 K", "program": "dft", "known_error": "In our tests of r²SCAN on nine mostly stiff crystals without moments, the gap's dE/d ln V was on average 1.0 eV from the measured one and its dE/dP 7 meV per GPa, though a soft crystal's error per GPa can be many times that."}, "notes": ["The slopes leave out spin–orbit coupling, which can change them.", "The remaining notes are on the crystal's structure and ground state.", "The gap in r²SCAN+rVV10 is typically 20 to 30% too narrow, by our tests."], "structure": {"cell": {"a": 7.8, "b": 7.725, "c": 9.701, "beta": 108.33}, "sites": [["Ba", "2e", 0.2171, 0.25, 0.0492], ["Ba", "2e", 0.2627, 0.25, 0.5691], ["Hf", "2e", 0.7748, 0.25, 0.1992], ["Te", "2e", 0.5747, 0.25, 0.3812], ["Te", "2e", 0.5956, 0.25, 0.9119], ["Te", "4f", 0.0154, 0.5125, 0.2651]], "relaxed_in": "r²SCAN+rVV10", "starting_structure": "a calculated one from the Alexandria database"}, "values": {"gap_slope_with_pressure_meV_per_GPa": -126, "gap_slope_with_log_volume_eV": 3.08, "least_direct_gap_slope_with_log_volume_eV": 3.06, "hydrostatic_bulk_modulus_GPa": 24.5}, "ground_state": {"method": "r²SCAN+rVV10", "program": "dft", "energy_above_hull_meV_per_atom": 81, "band_gap_eV": 1.73, "band_gap_with_spin_orbit_eV": 1.67, "magnetic_order": "none"}, "notes_on_the_results": {"notes": ["With 2% less and more volume (steps of 0.02 in ln V), and the shape and atoms relaxed, the pressure changes by +0.51 and −0.47 GPa, which is a bulk modulus of 24.5 GPa. Each 1% of volume changes a by 0.42%, b by 0.45% and c by 0.11%, and the angles too.", "The r²SCAN+rVV10 gap changes by −64 meV when squeezed and by +59 meV when stretched, so dE/d ln V is 3.08 eV and dE/dP is −126.1 meV per GPa.", "The least direct gap changes by −63 meV when squeezed and by +59 meV when stretched, so its dE/d ln V is 3.06 eV and its dE/dP is −125.1 meV per GPa."]}, "run_times": {"this_property": ["r²SCAN+rVV10 relaxation in a fixed cell, 9 runs (14 atoms, 72 k-points): from 15 s to 36 s (both of those: 3 steps) on 16 vCPUs, summing to 3.5 min.", "r²SCAN+rVV10 single point with band energies, 3 runs (14 atoms, 3×3×3 k-mesh): from 9 s to 26 s (both of those: bands at 43 k-points) on 16 vCPUs, summing to 45 s.", "Together these used 68 vCPU-minutes."]}}